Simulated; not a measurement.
{"formula": "SmRh3B", "space_group": "Pm-3m", "property": "plasma frequency and Fermi velocity", "method": {"name": "r²SCAN", "program": "Our DFT code and BoltzTraP2 26.3.1", "known_error": "In our tests on 28 metals, its plasma frequencies missed the measured ones by 13% in the median and were mostly too high, most of all in the magnets Fe and FeSn, at 1.7 and 2.6 times the measured."}, "notes": ["BoltzTraP2 interpolated the bands from 280 irreducible k-points. The sums over the Fermi surface are at 300 K, without spin–orbit coupling. The plasma frequency is Drude's, unscreened. All electrons are taken to have one mean free path λ, which isn't calculated. Correlations that make electrons heavier are left out.", "These are the figures of the magnetic order that is given, and can change much with that order.", "The remaining notes are on the crystal's structure and ground state.", "Sm is calculated as trivalent, with its 4f electrons held in the core, so their moment and levels are left out. Its PAW file is pslibrary's, regenerated with an added f projector that was set by agreement with VASP."], "caution": "The crystal's structure or ground state is in some doubt; see the notes after the results.", "values": {"plasma_frequency_eV": 3.65, "rms_fermi_velocity_1e5_m_per_s": 3.65, "resistivity_times_mean_free_path_1e-16_ohm_m2": 15.8, "spin_polarisation_of_current_percent": -32}, "structure": {"cell": {"a": 4.204}, "sites": [["Sm", "1a", 0, 0, 0], ["Rh", "3c", 0, 0.5, 0.5], ["B", "1b", 0.5, 0.5, 0.5]], "relaxed_in": "r²SCAN", "starting_structure": "a measured one from the Crystallography Open Database"}, "ground_state": {"method": "r²SCAN", "program": "our DFT code", "energy_above_hull_meV_per_atom": 0, "magnetic_order_without_4f_moments": "ferromagnetic", "kind_of_order_is_decided_in_this_method": false}, "notes_on_the_results": {"notes": ["The mean plasma frequency is 2.14 eV for the majority spin and 2.96 eV for the minority spin, which add in squares. In these sums the two spins have 0.27 and 0.31 states per eV and atom, with root-mean-square velocities of 3.13 and 4.05 × 10⁵ m/s. With one relaxation time, the current's spin polarisation is 32%, in favour of the minority spin.", "The remaining notes are on the crystal's structure and ground state.", "The magnetic order is undecided, since the lowest states are too close to rank with confidence. DFT often gives a metal weak moments, outside its 4f shells, that the real one lacks, so this one's may not be real."]}, "run_times": {"this_property": ["Our DFT code, r²SCAN single point with band energies, 2 runs (5 atoms, 1,372 k-points, spin-polarised): 13 s (bands at 56 k-points) and 19 s (bands at 110 k-points) on 4 vCPUs (AMD EPYC).", "Our DFT code, r²SCAN single point with band energies, 3 runs (5 atoms, 1,372 k-points, spin-polarised): from 8 s to 9 s (both of those: bands at 320 k-points) on 16 vCPUs (AMD EPYC), summing to 26 s.", "BoltzTraP2, band interpolation and Boltzmann transport, 3 runs (5 atoms, 12 bands): from 11 s (56 irreducible k-points) to 12 s (280 irreducible k-points) on 4 vCPUs (AMD EPYC), summing to 34 s.", "Together these used 11 vCPU-minutes."]}}